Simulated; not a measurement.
{"formula": "C4H2O4", "space_group": "P2_1/m", "property": "orbital make-up of the electronic states", "method": {"name": "r²SCAN+rVV10, with Löwdin's projections of the states", "program": "our DFT code", "known_error": "In our tests on 61 crystals, our DFT code and VASP agreed within 0.05 eV on a centre and 1 point on a share nine times in ten, but another choice of orbitals often changes a share by 10 to 60% of itself, and typically moves a centre by 0.1 eV, or by 0.3 for an early metal's d and 0.7 for a metal's p."}, "notes": ["Our DFT code projects the states on free atoms' orbitals, made orthogonal by Löwdin's method, and our own script averages over energy, so counts and shares are approximate.", "A shell's centre is the mean energy of the middle 80% of its filled states, over all its element's atoms, and its marks are the means around their 10% and 90% points. Its count includes its share of the bonds, so a formally empty shell has one too.", "Energies are from the valence-band top, and states are counted down to −12 eV. A shell may have gaps between its marks, so its centre is a mean and needn't be a level. Weight in a distant band can pull a mark far out, and the centre too.", "The shares of the highest filled and the lowest empty state are means over any states that are degenerate with them. Those within 0.3 eV can differ, since a flatter band nearby can outweigh that state.", "The rest of the states lies in shells that aren't named, such as most elements' outer s, or in no orbital, as between the atoms.", "The remaining notes are on the crystal's structure and ground state.", "In a crystal of molecules, the gap in r²SCAN+rVV10 was typically 35 to 45% narrower than by G₀W₀ in our tests."], "caution": "Some of these results are doubtful; see the notes after them.", "structure": {"cell": {"a": 6.055, "b": 5.09, "c": 6.069, "beta": 90.06}, "sites": [["C", "2e", 0.0788, 0.25, 0.1866], ["C", "2e", 0.1785, 0.25, 0.4112], ["C", "2e", 0.3015, 0.25, 0.095], ["C", "2e", 0.3959, 0.25, 0.3092], ["H", "2e", 0.2673, 0.25, 0.7779], ["H", "2e", 0.7149, 0.25, 0.2721], ["O", "2e", 0.1051, 0.25, 0.601], ["O", "2e", 0.3875, 0.25, 0.902], ["O", "2e", 0.5909, 0.25, 0.3922], ["O", "2e", 0.8904, 0.25, 0.1087]], "relaxed_in": "r²SCAN+rVV10", "starting_structure": "a calculated one from the Materials Project"}, "values": {"filled_shells": {"C 2p": {"electrons_per_atom": 2.2, "centre_eV": -6.19, "lower_mark_eV": -10.3, "upper_mark_eV": -1.6}, "H 1s": {"electrons_per_atom": 0.4, "centre_eV": -9.52, "lower_mark_eV": -11.5, "upper_mark_eV": -4.2}, "O 2p": {"electrons_per_atom": 4.7, "centre_eV": -4.86, "lower_mark_eV": -9.7, "upper_mark_eV": -1.0}}, "shares_within_0.3_eV_of_the_valence_band_top_percent": {"O 2p": 70, "C 2p": 25, "the rest": 5}, "shares_within_0.3_eV_of_the_conduction_band_bottom_percent": {"C 2p": 71, "O 2p": 27, "the rest": 3}, "shares_of_the_highest_filled_state_percent": {"O 2p": 70, "C 2p": 26, "the rest": 4}, "shares_of_the_lowest_empty_state_percent": {"C 2p": 72, "O 2p": 26, "the rest": 3}}, "ground_state": {"method": "r²SCAN+rVV10", "program": "our DFT code", "energy_above_hull_meV_per_atom": 303, "magnetic_order": "none"}, "notes_on_the_results": {"notes": ["What a shell has below the lowest energy that is counted, as in the 2s bands of N, O and F, is left out, so its count can be short. That limit may run through a band here, so the marks and centres of C 2p and H 1s may depend on it."]}, "run_times": {"this_property": ["Our DFT code, r²SCAN+rVV10 single point with density of states (20 atoms, 80 k-points, 891-point k-mesh for the density of states): 20 s on 16 vCPUs (Intel Xeon)."]}}